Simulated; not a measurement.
{"material": "amorphous Al₀.₈Lu₀.₂O₁.₅ on 4H-SiC", "family": "amorphous insulators on GaN and silicon carbide", "design": {"channel": "4H-SiC", "host": "Al", "guest": "Lu", "share": 0.2, "nitrogen": 0}, "what": "one cell of amorphous Al₀.₈Lu₀.₂O₁.₅", "formula": "Al37Lu9O69", "method": "Quenched from the melt with the learned potential PET-MAD, which also gave the vibrations, and relaxed with its cell in r²SCAN (our DFT code). The gap with vibrations is from one snapshot, so its difference from the gap at rest is noisy. A gap is at Γ. It passes over one filled level for every 20 anions, and up to as many empty ones that are spread over fewer than ten atoms. Our DFT code is version 0.2.0, and VASP is version 6.6.1, in our patched build r10. PET-MAD gives forces in two ways, as the gradient of its energy and by a quicker direct prediction, which needn't agree with it. This cell was quenched with the gradient, and the glasses in the method's own check against measurements with the direct forces. The optical permittivity is from r²SCAN in VASP.", "check_against_measurements": {"summary": "Barriers for holes were compared with 18 photoemission values from three groups, mostly of simple oxides on GaN. A change of insulator within one group's values was 0.63 eV off, against 1.03 eV for predicting no change, but among the metal oxides alone it was hardly better than predicting no change. Barriers for electrons failed the same check (1.6 eV off, no better than no change), and oxynitrides, the interface's own dipole and the other properties are unchecked.", "properties": {"barrier for holes": {"bar": "missed, with an error in a change of 0.63 eV, where 0.5 was allowed and predicting no change gives 1.03", "least_change_taken_as_resolved": "0.65 eV"}}, "failed": {"barrier for electrons": "an error in a change of 1.63 eV, against a bar of 0.50 and 1.60 for predicting no change"}}, "known_limit": "Against 12 measured cases on GaN and SiC, ten of this method's conduction edges were within about 0.8 eV, as often high as low. MgO's was about 3 eV too low, and that of an oxide of Al and Ti 1.5 eV too high. So a change in the barrier for electrons between insulators was no better than predicting none.", "caveats": ["By our own rule, a cell is partly crystallised if its cations' strongest Bragg peak is over half a perfect crystal's. Glassy ones have 0.15 to 0.4 of it, and some lie between.", "The hybrid's gaps of these glasses can miss those of real films by about 2 eV either way. Silica's is 9.9 eV against a measured 8.9 (Afanas'ev and Stesmans, 2000), and MgO's barriers on GaN are 2.3 eV for holes and 0.1 for electrons, against a measured 1.2 and 2.8 (Supardan and colleagues, 2019)."], "quench_ps": 13.8, "partly_crystallised": false, "density_g_cm3": 4.362, "optical_permittivity_zz": 2.87, "gap_ev": {"r2scan": 4.334, "hse06": 5.438, "dielectric_dependent_pbe0": 7.161, "dielectric_dependent_pbe0_with_vibrations": 6.652}, "cations": {"Al": {"anions_around": 4.297, "median_bond_angstrom": 1.783}, "Lu": {"anions_around": 6.222, "median_bond_angstrom": 2.254}}, "largest_force_left_ev_angstrom": 0.059, "structure_from_learned_potential": {"lattice_angstrom": [[11.143, 0.0, 0.0], [0.0, 11.143, 0.0], [0.0, 0.0, 11.143]], "sites_fractional": [["Al", 0.0756, 0.9374, 0.7484], ["O", 0.5823, 0.9879, 0.2084], ["O", 0.7773, 0.9238, 0.6493], ["O", 0.3221, 0.3413, 0.0571], ["O", 0.3818, 0.7091, 0.5289], ["O", 0.1769, 0.3555, 0.8302], ["Al", 0.8349, 0.0929, 0.06], ["Al", 0.3308, 0.0749, 0.9655], ["O", 0.1152, 0.298, 0.5654], ["Al", 0.9067, 0.7221, 0.826], ["O", 0.0346, 0.9167, 0.5938], ["O", 0.7608, 0.5411, 0.6566], ["Al", 0.0276, 0.3431, 0.2073], ["Lu", 0.0592, 0.2035, 0.8976], ["Lu", 0.7699, 0.9521, 0.8441], ["O", 0.5227, 0.7856, 0.7722], ["O", 0.6595, 0.0889, 0.7589], ["Lu", 0.2837, 0.3488, 0.4398], ["O", 0.1956, 0.8439, 0.7866], ["O", 0.39, 0.4111, 0.2708], ["Al", 0.6117, 0.0566, 0.3549], ["Al", 0.0352, 0.4829, 0.8817], ["O", 0.6654, 0.4161, 0.2644], ["O", 0.8925, 0.41, 0.2445], ["Al", 0.3844, 0.2595, 0.1924], ["Al", 0.2594, 0.7836, 0.1093], ["O", 0.2797, 0.205, 0.3139], ["O", 0.932, 0.3489, 0.8663], ["O", 0.9415, 0.9853, 0.1188], ["O", 0.0775, 0.1001, 0.7346], ["O", 0.3657, 0.2025, 0.5565], ["O", 0.7508, 0.6195, 0.3431], ["O", 0.3539, 0.8686, 0.202], ["O", 0.0761, 0.0936, 0.4557], ["Al", 0.4273, 0.0062, 0.2163], ["Al", 0.5896, 0.4345, 0.8392], ["O", 0.4272, 0.4273, 0.8295], ["O", 0.2429, 0.6601, 0.2034], ["O", 0.3651, 0.1889, 0.858], ["Al", 0.8068, 0.4724, 0.3612], ["Al", 0.3221, 0.3335, 0.9011], ["O", 0.0461, 0.4018, 0.0571], ["Al", 0.7065, 0.6783, 0.966], ["O", 0.64, 0.7189, 0.5421], ["O", 0.8731, 0.8004, 0.4435], ["O", 0.6603, 0.9336, 0.445], ["Al", 0.6387, 0.6742, 0.7196], ["Al", 0.8959, 0.8423, 0.5914], ["O", 0.8751, 0.1916, 0.6001], ["O", 0.2891, 0.4505, 0.6127], ["Al", 0.7635, 0.2169, 0.4883], ["Al", 0.5143, 0.6309, 0.4954], ["Al", 0.3856, 0.528, 0.7076], ["Al", 0.0327, 0.1653, 0.5903], ["O", 0.1174, 0.7738, 0.4074], ["Al", 0.6626, 0.8883, 0.1202], ["O", 0.7184, 0.9976, 0.023], ["O", 0.1453, 0.4074, 0.2897], ["Al", 0.9603, 0.8222, 0.1089], ["Al", 0.9807, 0.6965, 0.3818], ["Al", 0.1203, 0.9311, 0.4512], ["O", 0.6853, 0.3469, 0.9243], ["Al", 0.1525, 0.4016, 0.674], ["O", 0.7615, 0.376, 0.4848], ["O", 0.3354, 0.7424, 0.9774], ["O", 0.4863, 0.6383, 0.3337], ["O", 0.4496, 0.0391, 0.37], ["O", 0.0332, 0.4969, 0.7078], ["O", 0.9487, 0.7077, 0.2235], ["O", 0.2707, 0.9381, 0.5073], ["O", 0.1484, 0.9835, 0.2774], ["O", 0.7904, 0.2333, 0.1131], ["O", 0.4125, 0.9574, 0.9115], ["O", 0.6293, 0.1452, 0.5328], ["O", 0.7499, 0.7524, 0.8208], ["O", 0.6179, 0.3415, 0.7019], ["Al", 0.2265, 0.7038, 0.8665], ["O", 0.5337, 0.2193, 0.2279], ["Lu", 0.2198, 0.489, 0.1344], ["Al", 0.6445, 0.9959, 0.5967], ["Lu", 0.3621, 0.8316, 0.669], ["O", 0.9143, 0.5876, 0.9064], ["O", 0.9574, 0.8751, 0.836], ["Lu", 0.3146, 0.7508, 0.3564], ["Lu", 0.8289, 0.4174, 0.0378], ["O", 0.1531, 0.5834, 0.9351], ["O", 0.5917, 0.7864, 0.0181], ["O", 0.7345, 0.5769, 0.0875], ["O", 0.6225, 0.5833, 0.8664], ["O", 0.3661, 0.1095, 0.1156], ["O", 0.7184, 0.8087, 0.2437], ["O", 0.5312, 0.5614, 0.6578], ["O", 0.1163, 0.8474, 0.079], ["Al", 0.9152, 0.5596, 0.6161], ["Al", 0.7898, 0.6752, 0.1976], ["O", 0.882, 0.1173, 0.9067], ["O", 0.3139, 0.654, 0.7515], ["Lu", 0.4928, 0.1807, 0.7024], ["O", 0.9425, 0.5571, 0.4577], ["Al", 0.1, 0.0113, 0.1254], ["O", 0.5392, 0.4671, 0.4691], ["Al", 0.141, 0.1355, 0.3174], ["Al", 0.6817, 0.2627, 0.2264], ["Al", 0.7144, 0.7823, 0.4076], ["Al", 0.6507, 0.4477, 0.5844], ["O", 0.7399, 0.1624, 0.3393], ["O", 0.0542, 0.1859, 0.1961], ["O", 0.4773, 0.9935, 0.6209], ["O", 0.8268, 0.7777, 0.0385], ["Al", 0.5269, 0.4829, 0.3099], ["Lu", 0.7826, 0.2461, 0.7868], ["O", 0.1685, 0.0737, 0.9928], ["Al", 0.3785, 0.055, 0.505], ["Al", 0.4703, 0.8149, 0.921], ["O", 0.9338, 0.7085, 0.6692]]}, "structure_after_r2scan": {"lattice_angstrom": [[11.201, 0.087, -0.087], [0.087, 11.469, 0.282], [-0.087, 0.282, 10.905]], "sites_fractional": [["Al", 0.0797, 0.9376, 0.7424], ["O", 0.5643, 0.9818, 0.2122], ["O", 0.7727, 0.9277, 0.6486], ["O", 0.3311, 0.3407, 0.062], ["O", 0.3961, 0.7128, 0.5257], ["O", 0.1878, 0.344, 0.834], ["Al", 0.8383, 0.091, 0.0661], ["Al", 0.3363, 0.0776, 0.9731], ["O", 0.1099, 0.3002, 0.5746], ["Al", 0.9, 0.7257, 0.8443], ["O", 0.0314, 0.9182, 0.588], ["O", 0.7906, 0.5068, 0.6484], ["Al", 0.0225, 0.3475, 0.197], ["Lu", 0.0611, 0.1975, 0.8925], ["Lu", 0.7777, 0.9549, 0.8493], ["O", 0.5092, 0.7915, 0.7777], ["O", 0.6622, 0.0923, 0.7599], ["Lu", 0.2646, 0.3449, 0.4395], ["O", 0.1985, 0.8422, 0.7862], ["O", 0.389, 0.3999, 0.2838], ["Al", 0.593, 0.072, 0.3496], ["Al", 0.0364, 0.4833, 0.8886], ["O", 0.6472, 0.4059, 0.2438], ["O", 0.8811, 0.4001, 0.2238], ["Al", 0.3824, 0.2523, 0.2031], ["Al", 0.259, 0.7734, 0.1055], ["O", 0.2701, 0.207, 0.3152], ["O", 0.9359, 0.3435, 0.8677], ["O", 0.9499, 0.9808, 0.1209], ["O", 0.0819, 0.0953, 0.7317], ["O", 0.3619, 0.2057, 0.5574], ["O", 0.7656, 0.5898, 0.3555], ["O", 0.3433, 0.8576, 0.2058], ["O", 0.0716, 0.103, 0.4492], ["Al", 0.4097, 0.993, 0.2245], ["Al", 0.5909, 0.4517, 0.814], ["O", 0.4295, 0.428, 0.8236], ["O", 0.2409, 0.6486, 0.2003], ["O", 0.3805, 0.1893, 0.8657], ["Al", 0.7802, 0.4456, 0.3288], ["Al", 0.3344, 0.3297, 0.9028], ["O", 0.0483, 0.416, 0.0506], ["Al", 0.7044, 0.6858, 0.9684], ["O", 0.6429, 0.7229, 0.5453], ["O", 0.8693, 0.8046, 0.4523], ["O", 0.6496, 0.9479, 0.4459], ["Al", 0.6217, 0.6911, 0.7268], ["Al", 0.8958, 0.8438, 0.6057], ["O", 0.874, 0.1847, 0.6008], ["O", 0.2877, 0.4524, 0.6056], ["Al", 0.7659, 0.2017, 0.4803], ["Al", 0.5269, 0.6293, 0.4928], ["Al", 0.3818, 0.5313, 0.6989], ["Al", 0.0314, 0.1678, 0.5876], ["O", 0.1218, 0.7933, 0.4021], ["Al", 0.6494, 0.8903, 0.1313], ["O", 0.7283, 0.9884, 0.039], ["O", 0.1373, 0.404, 0.2847], ["Al", 0.9606, 0.8229, 0.1064], ["Al", 0.9877, 0.7126, 0.3928], ["Al", 0.1207, 0.9427, 0.4492], ["O", 0.6848, 0.3626, 0.9098], ["Al", 0.1562, 0.4009, 0.6785], ["O", 0.768, 0.3546, 0.4621], ["O", 0.3374, 0.7357, 0.9753], ["O", 0.4787, 0.6275, 0.3297], ["O", 0.4344, 0.0356, 0.3746], ["O", 0.0486, 0.5005, 0.7205], ["O", 0.9421, 0.7203, 0.2317], ["O", 0.2617, 0.9536, 0.5256], ["O", 0.1544, 0.9951, 0.2747], ["O", 0.7776, 0.2284, 0.0966], ["O", 0.4138, 0.9557, 0.942], ["O", 0.624, 0.1491, 0.5248], ["O", 0.7406, 0.7583, 0.8167], ["O", 0.6202, 0.3422, 0.6891], ["Al", 0.2281, 0.6991, 0.861], ["O", 0.5335, 0.2065, 0.246], ["Lu", 0.2197, 0.4856, 0.1262], ["Al", 0.6398, 0.0047, 0.6011], ["Lu", 0.3561, 0.8319, 0.6604], ["O", 0.9085, 0.5779, 0.9056], ["O", 0.9566, 0.8775, 0.8198], ["Lu", 0.3058, 0.7325, 0.356], ["Lu", 0.8217, 0.4313, 0.0216], ["O", 0.1552, 0.5845, 0.9377], ["O", 0.595, 0.7894, 0.024], ["O", 0.7437, 0.5921, 0.0962], ["O", 0.6247, 0.5897, 0.871], ["O", 0.3622, 0.1105, 0.1264], ["O", 0.7115, 0.7996, 0.2541], ["O", 0.5333, 0.5668, 0.6674], ["O", 0.1176, 0.8416, 0.0787], ["Al", 0.933, 0.5665, 0.623], ["Al", 0.7903, 0.6693, 0.2216], ["O", 0.8843, 0.1136, 0.9082], ["O", 0.3074, 0.6522, 0.7411], ["Lu", 0.498, 0.1883, 0.7005], ["O", 0.9941, 0.5834, 0.4783], ["Al", 0.1084, 0.9947, 0.1195], ["O", 0.565, 0.4757, 0.4697], ["Al", 0.1325, 0.1424, 0.3044], ["Al", 0.6772, 0.2538, 0.2138], ["Al", 0.7126, 0.8107, 0.4224], ["Al", 0.6836, 0.4329, 0.57], ["O", 0.7413, 0.1527, 0.3299], ["O", 0.042, 0.1967, 0.1826], ["O", 0.4756, 0.0003, 0.6291], ["O", 0.8523, 0.7781, 0.0036], ["Al", 0.5195, 0.4776, 0.3121], ["Lu", 0.7836, 0.2513, 0.7905], ["O", 0.1746, 0.0689, 0.9919], ["Al", 0.3711, 0.062, 0.5123], ["Al", 0.4667, 0.8179, 0.9291], ["O", 0.9269, 0.7076, 0.6839]]}, "run_times": ["r²SCAN and HSE06 on the channel's crystal in our DFT code (8 atoms): 8 s on 16 vCPUs (Intel Xeon).", "melt and quench of the insulator on the channel with PET-MAD, 10 runs (290 atoms): 1,516 to 2,910 s each on 16 vCPUs (AMD EPYC).", "r²SCAN relaxation of the stack in our DFT code, 10 runs (386 atoms): 184 to 541 s each on 16 vCPUs (Intel Xeon).", "melt, quench and vibrations of the glass with PET-MAD, on its energy's gradient, 6 runs (115 atoms): 3,887 to 4,027 s each on 4 vCPUs (AMD EPYC).", "r²SCAN relaxation of the glass in our DFT code, 6 runs (115 atoms): 118 to 233 s each on 16 vCPUs (AMD EPYC, Intel Xeon).", "levels of the glass in our DFT code, once with HSE06 and twice with dielectric-dependent PBE0, 6 runs (115 atoms): 235 to 729 s each on 16 vCPUs (AMD EPYC, Intel Xeon)."]}